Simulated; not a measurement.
{"formula": "BaMg2(AsO4)2", "space_group": "R-3", "property": "Seebeck coefficient against doping and temperature", "of": {"carriers": "electrons"}, "method": {"name": "Boltzmann equation at a constant relaxation time, on HSE06's bands with spin–orbit coupling, as our own script fitted them to its levels and r²SCAN's", "program": "The DFT code and BoltzTraP2 26.3.1", "known_error": "In our only tests with gaps over 1 eV in r²SCAN, on three oxides and TiCoSb, whose gaps reach 2.2 eV, it fell short of all 14 measured coefficients, typically by a third."}, "notes": ["BoltzTraP2 interpolated the bands from 114 k-points that symmetry leaves distinct, and misses further points near the edges by about 1 meV.", "Each mass is that of one parabolic band with as many electrons and the same conductivity or Seebeck coefficient.", "The values without an axis are for grains of all orientations side by side.", "While one sign of carrier conducts, the coefficient depends on how the relaxation time changes with energy, and not on its length. The second set of values has scattering in proportion to the density of states, which in doped crystals missed measurements by more, nearly always falling short, and sometimes had the wrong sign.", "The highest power factor is sought among the dopings of 10¹⁷ to 10²¹ per cm³ that give the coefficient the carriers' own sign, and leave the Fermi level within 0.5 eV of the gap.", "Doping only moves the Fermi level in the static crystal's bands, which is crude at 10²¹ per cm³. Phonon drag and polarons are left out, and whether the crystal can be so doped or so heated isn't calculated.", "The remaining notes are on the crystal's structure and ground state.", "The gap in r²SCAN is typically 20 to 30% too narrow, by our tests."], "caution": "Some of these results are doubtful; see the notes after them.", "values": {"net_doping_per_cm3": [1e+18, 1e+19, 1e+20, 1e+21], "seebeck_coefficient_microvolt_per_K": {"300 K": [-386, -197, -61, null], "600 K": [-476, -282, -112, null], "900 K": [-530, -334, -153, null]}, "seebeck_coefficient_with_scattering_by_density_of_states_microvolt_per_K": {"300 K": [-336, -154, -37, null], "600 K": [-426, -234, -76, null], "900 K": [-478, -283, -108, null]}, "seebeck_coefficient_by_axis_microvolt_per_K": {"a": {"300 K": [-386, -197, -61, null], "600 K": [-477, -282, -113, null], "900 K": [-531, -334, -153, null]}, "c": {"300 K": [-386, -197, -60, null], "600 K": [-476, -281, -112, null], "900 K": [-529, -333, -151, null]}}, "conductivity_over_relaxation_time_1e18_per_ohm_m_s": {"300 K": [0.064, 0.63, 6.0, null], "600 K": [0.062, 0.61, 5.9, null], "900 K": [0.059, 0.59, 5.7, null]}, "conductivity_over_relaxation_time_by_axis_1e18_per_ohm_m_s": {"a": {"300 K": [0.067, 0.66, 6.2, null], "600 K": [0.064, 0.64, 6.1, null], "900 K": [0.062, 0.62, 6.0, null]}, "c": {"300 K": [0.058, 0.58, 5.5, null], "600 K": [0.056, 0.56, 5.3, null], "900 K": [0.054, 0.54, 5.2, null]}}, "fermi_level_above_the_conduction_band_bottom_eV": {"300 K": [-0.05, 0.02, 0.17, null], "600 K": [-0.16, -0.03, 0.16, null], "900 K": [-0.28, -0.1, 0.13, null]}, "conductivity_mass_in_electron_masses": {"300 K": [0.44, 0.45, 0.47, null], "600 K": [0.46, 0.46, 0.48, null], "900 K": [0.47, 0.48, 0.49, null]}, "seebeck_mass_in_electron_masses": {"300 K": [0.43, 0.43, 0.44, null], "600 K": [0.44, 0.44, 0.45, null], "900 K": [0.44, 0.44, 0.45, null]}, "highest_power_factor_over_relaxation_time_1e10_W_per_m_K2_s": {"300 K": 2.7, "600 K": 7.5, "900 K": 13}, "doping_at_that_power_factor_per_cm3": {"300 K": 3e+19, "600 K": 7e+19, "900 K": 1e+20}, "seebeck_coefficient_at_that_power_factor_microvolt_per_K": {"300 K": -129, "600 K": -136, "900 K": -137}, "gap_of_these_bands_eV": 5.73}, "structure": {"cell": {"a": 5.004, "c": 23.409}, "sites": [["Ba", "3a", 0, 0, 0], ["Mg", "6c", 0, 0, 0.1702], ["As", "6c", 0, 0, 0.4262], ["O", "6c", 0, 0, 0.3553], ["O", "18f", 0.0047, 0.3499, 0.2171]], "relaxed_in": "r²SCAN", "starting_structure": "a calculated one, made by putting other elements into a structure from the Materials Project or the Crystallography Open Database and relaxing it with the learned potential PET-OMat"}, "ground_state": {"method": "r²SCAN", "program": "dft", "energy_above_hull_meV_per_atom": 0, "magnetic_order": "none"}, "notes_on_the_results": {"notes": ["The bands are r²SCAN's, corrected by a fit to HSE06's own levels at 36 k-points. Near the edges the fit misses a point that is left out of it by about 2 meV, on average.", "The bands have a gap of 5.73 eV, against a gap of 4.56 eV in r²SCAN with spin–orbit coupling.", "Within 0.3 eV of their bottom, the conduction bands have minima at Γ (one valley).", "A null Seebeck coefficient at one doping is where the Fermi level would lie over 0.5 eV beyond the gap, which wasn't calculated."]}, "run_times": {"this_property": ["r²SCAN+SOC single point with band energies, 5 runs (13 atoms, 64 k-points): from 8 s (bands at 5 k-points) to 17 s (bands at 52 k-points) on 16 vCPUs (AMD EPYC), summing to 66 s.", "Gaussian-process model of a hybrid's correction to the bands, 3 runs: 1 s each on 4 vCPUs (Intel Xeon), summing to 3 s.", "HSE06+SOC single point with band energies, 2 runs (13 atoms, 25 k-points, light settings): 80 s (bands at 13 k-points) and 90 s (bands at 18 k-points) on 16 vCPUs (AMD EPYC).", "BoltzTraP2, band interpolation and Boltzmann transport (13 atoms, 9 bands, 114 irreducible k-points): 5 s on 4 vCPUs (Intel Xeon).", "BoltzTraP2, band interpolation and search for valleys (13 atoms, 9 bands, 114 irreducible k-points): 2 s on 4 vCPUs (Intel Xeon).", "Together these used 64 vCPU-minutes."]}}